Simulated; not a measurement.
{"formula": "TiMnNi2Ir2Al2", "space_group": "P-4m2", "property": "magnetic ground state among collinear orders", "method": {"name": "r²SCAN", "program": "dft", "known_error": "On metals of V to Ni other than oxides and halides in our tests, it told rightly whether a magnet has a net moment or is an antiferromagnet in 82 of 96, made strong magnets' net moments 14% too large on average, and gave moments to 13 of 22 that have no magnetic order. Its competing phases and elements may have used any of our builds. Put on one zero, their energies agreed within 0.13 meV per atom in nine of ten, but about one magnetic run in fifty ended in another state."}, "notes": ["The moments are spins alone, and a site's is that within a sphere whose radius is about 0.4 of its atom's shortest bond.", "A label such as Al2 counts that element's sites, in the structure's order.", "The values with spin–orbit coupling rest on a further run, with no atom moved and the spins started along c. All the others leave it out.", "The polarisation is averaged over about 0.1 eV.", "Moments that are too large can reverse the polarisation's sign, as they do in iron.", "In our tests r²SCAN made most magnetic metals' net moments too large, a few by over half. A weak moment can be several times too large, and even a large one may not be real."], "caution": "Some of these results are doubtful; see the notes after them.", "structure": {"cell": {"a": 4.075, "c": 6.388}, "sites": [["Ti", "1a", 0, 0, 0], ["Mn", "1c", 0.5, 0.5, 0.5], ["Ni", "2g", 0, 0.5, 0.2576], ["Ir", "2g", 0, 0.5, 0.7557], ["Al", "1b", 0.5, 0.5, 0], ["Al", "1d", 0, 0, 0.5]], "relaxed_in": "r²SCAN", "starting_structure": "a calculated one from the Open Quantum Materials Database"}, "values": {"magnetic_order": "ferromagnetic", "kind_of_order_is_decided_in_this_method": false, "net_moment_μB_per_formula_unit": 4.82, "magnetisation_T": 0.53, "site_moments_μB": {"Ti": -0.06, "Mn": 3.64, "Ni": 0.55, "Ir": 0.13, "Al2": -0.03}, "spin_polarisation_at_fermi_level_percent": 12, "with_spin_orbit": {"sizes_of_spin_moments_μB": {"Mn": 3.62, "Ni": 0.52}, "net_spin_moment_μB_per_formula_unit": 4.69}, "without_it_on_the_same_k_points": {"sizes_of_spin_moments_μB": {"Mn": 3.63, "Ni": 0.52}, "net_spin_moment_μB_per_formula_unit": 4.66}, "list_of_orders": [{"order": "parallel spins", "energy_meV_per_magnetic_atom": 0}, {"order": "spins opposed in none of the Mn–Mn pairs at 4.09 Å and half at 6.36 Å", "energy_meV_per_magnetic_atom": 1.1}, {"order": "spins opposed in none of the Mn–Mn pairs at 4.09 Å and all at 6.36 Å", "energy_meV_per_magnetic_atom": 15.1}, {"order": "spins opposed in all of the Mn–Mn pairs at 4.09 Å and none at 6.36 Å", "energy_meV_per_magnetic_atom": 44}]}, "ground_state": {"method": "r²SCAN", "program": "dft", "energy_above_hull_meV_per_atom": 33}, "notes_on_the_results": {"notes": ["By their coarse meshes of k-points, the list's energies can be several meV off.", "The magnetic order is undecided, since the lowest states are too close to rank with confidence. One of them has opposed spins and no net moment, and the values are for another.", "This is the lowest state found from eight collinear starts. The list's distances and energies, per Mn or Ni atom, are from rougher runs with fewer k-points, on the structure relaxed from parallel spins. With the two compared states relaxed and with the full k-points, the best other state lies 0.3 meV per Mn or Ni atom higher. The list leaves out further states, from +55 up."]}}